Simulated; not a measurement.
{"formula": "LuVO4", "space_group": "I4_1/amd", "property": "relaxed structure and ground state", "method": {"name": "rVV10", "program": "VASP 6.6.1", "in_general": "The crystal is relaxed with density functional theory in VASP, a plane-wave PAW code, using rVV10, a nonlocal van der Waals functional, with spin. DFT starts from a learned potential's guess (PET-MAD or PET-OMat) where that lies near the starting structure, and from the starting structure too where the guess goes far. A few collinear magnetic orders are tried wherever a moment survives, and the relaxation keeps the starting symmetry unless such an order lowers it. All this is at 0 K, for perfectly ordered crystals, without zero-point energy, spin–orbit coupling or a Hubbard U. VASP gives the energies, forces and stresses, and our own optimiser moves the atoms and the cell, with the stress corrected for the finite cutoff."}, "structure": {"origin_choice": 2, "cell": {"a": 7.09, "c": 6.296}, "sites": [["Lu", "4a", 0, 0.75, 0.125], ["V", "4b", 0, 0.25, 0.375], ["O", "16h", 0, 0.0625, 0.1998]], "relaxed_in": "rVV10", "starting_structure": "a measured one from the Crystallography Open Database", "before_relaxation": {"space_group": "I4_1/amd", "origin_choice": 2, "cell": {"a": 7.023, "c": 6.23}, "sites": [["Lu", "4a", 0, 0.75, 0.125], ["V", "4b", 0, 0.25, 0.375], ["O", "16h", 0, 0.0638, 0.2039]]}}, "values": {"volume_Å3_per_atom": 13.19, "density_g_per_cm3": 6.08, "formation_energy_eV_per_atom": -3.172, "band_gap_eV": 2.78, "least_direct_gap_eV": 2.78, "magnetic_order": "none"}, "measured": ["Measured at 298 K: a = 7.023 Å and c = 6.230 Å (Patwe et al., American Mineralogist, 2009; COD 9013518). The relaxed volume is 3.0% larger. In the measured cell, the relaxed fractional coordinates put every atom within 0.03 Å of its measured place."], "notes_on_the_results": {"notes": ["Relaxed LuVO₄: space group I4_1/amd, 12 atoms in the primitive cell, 13.19 Å³ per atom, 6.08 g/cm³", "Neighbours: Lu has 8 O (4 at 2.26 and 4 at 2.44 Å) [distorted LuO₈ triangular dodecahedron]. V has 4 O at 1.73 Å [VO₄ tetrahedron, angles 101 to 114°]. O has 1 V at 1.73 Å and 2 Lu at 2.26 and 2.44 Å. The shortest Lu–V distance is 3.15 Å, Lu–Lu 3.88 Å and V–V 3.88 Å.", "Formation energy: −3.172 eV per atom, from hcp Lu (space group P6_3/mmc), bcc V (space group Im-3m) and O₂ molecules.", "Magnetism: no moments survive from a start with parallel spins.", "Band gap (rVV10): 2.78 eV, direct, at Γ."]}, "run_times": {"this_calculation": ["VASP, rVV10 single point, 2 runs (12 atoms): 40 s (3×3×3 k-mesh, spin-polarised, light settings) and 66 s (5×5×5 k-mesh) on 16 vCPUs.", "The learned potential PET-OMat, finite-difference Hessian to precondition DFT's relaxation (12 atoms): 13 s on 4 vCPUs (AMD EPYC).", "VASP, rVV10 relaxation (12 atoms, 3×3×3 k-mesh, 5 steps): 3.4 min on 16 vCPUs (AMD EPYC).", "VASP, rVV10 single point with band energies (12 atoms, 4×4×4 k-mesh, bands at 63 k-points): 3.1 min on 16 vCPUs (AMD EPYC).", "Together these used 2.2 vCPU-hours."]}}